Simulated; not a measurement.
{"formula": "InN", "space_group": "F-43m", "property": "point defect", "of": {"defect": "C on N's site"}, "method": {"name": "r²SCAN supercell at one k-point, searched from several starting structures in PBEsol, corrected for its size, and set against HSE06's band edges", "program": "VASP 6.6.1, with our DFT code for the band edges and the permittivity, and pydefect 0.10.1 for the correction", "known_error": "Twenty-four acceptors' levels were 0.26 eV from measured ones on average, and mostly too deep; formation energies were 0.5 eV off for Schottky and Frenkel pairs, nearly all in halides, and a like calculation of neutral oxygen vacancies was 0.8 eV off; those tests had no host whose gap r²SCAN closes."}, "caution": "Some of these results are doubtful; see the notes after them.", "structure": {"cell": {"a": 4.999}, "sites": [["In", "4a", 0, 0, 0], ["N", "4c", 0.25, 0.25, 0.25]], "relaxed_in": "r²SCAN", "starting_structure": "a calculated one from the Open Quantum Materials Database"}, "values": {"host_band_gap_eV": 0.47, "stable_charges": [0], "further_charges_may_be_stable": true, "transition_levels": [], "formation_energy_with_fermi_level_at_valence_band_top_eV": {"0": 3.01, "-1": 3.91}, "formation_energy_with_fermi_level_in_mid_gap_eV": 3.01, "growth_for_these_energies": {"chemical_potentials_from_elements_at_0_K_eV": {"C": 0.0, "N": -0.17}, "in_equilibrium_with": ["elemental C", "elemental In"]}, "unpaired_electrons": {"0": 1}}, "ground_state": {"method": "r²SCAN", "program": "our DFT code", "energy_above_hull_meV_per_atom": 13, "magnetic_order": "none"}, "notes_on_the_results": {"notes": ["Charges from +1 to −1 were calculated, in a supercell of 54 atoms whose images lie 10.6 Å apart. There, at one mean-value k-point, away from Γ, VASP relaxed nine defect structures with PBEsol, and then, with r²SCAN, the best at each charge that the defect held. A relaxation stops, often at its first step in the second functional, once it is predicted to gain under 4 meV more in the first or 8 meV in the second, and that gain is counted. One that runs out of steps may have up to 50 meV left. The size correction (after Kumagai and Oba) uses a static permittivity of 12.7, from our DFT code's perturbation theory with r²SCAN. That functional gives this crystal next to no gap, so the permittivity is a rough one, from a coarse k-mesh that avoids the points of high symmetry, and with the response to a field in HSE06.", "Aligned by the mean electrostatic potential, HSE06's valence-band top lies 0.46 eV below r²SCAN's, and its conduction-band bottom level with r²SCAN's, whose gap is 0.00 eV with the supercell's settings. Since its bands meet or nearly do, r²SCAN's edges needn't be the same states as HSE06's, so whatever rests on them is rough. Unless it is said below, a deep level stays put while those edges move, so its depth changes by that edge's shift.", "The defect is neutral at every Fermi level, with no level in the gap. No negative state was found to be stable in the gap (though the crossing (0/−1) lies only 0.43 eV inside the conduction band). It isn't clear whether one of its orbitals shifts with a band edge from r²SCAN to HSE06, which leaves its donor level (between 0.16 and 0.47 eV below the conduction-band bottom) unsettled.", "At a charge of 0, with one unpaired electron and 54% of the atoms' spin on one C and two N, it has 4 In at 2.16 to 2.18 Å, where N had 4 In at 2.16 Å.", "By these energies the crystal can't form from N₂ at 1000 K and 1 bar (−1.03 eV for N), so the growth that needs the least of that gas is taken, whether or not it is the best.", "These numbers aren't settled, and are only for information. With the Fermi level at the valence-band top, the formation energy came out at 3.17 eV at a charge of +1.", "In our runs such a defect very seldom keeps an odd electron at every Fermi level, so another stable charge and its level may well have been missed. Only the nearest neighbours are listed, so longer bonds may be left out.", "The remaining notes are on the crystal's structure and ground state.", "The crystal lies 13 meV per atom above another structure of this formula, a measured one (COD 1010169) in space group P6_3mc.", "The ground state's bands, in r²SCAN, touch or overlap only slightly, and that functional can close a real gap."]}, "run_times": {"this_property": ["Our DFT code, r²SCAN single point, 2 runs (2 atoms): 3 s (7×7×7 k-mesh) and 6 s (19×19×19 k-mesh) on 4 vCPUs (AMD EPYC).", "Our DFT code, HSE06 single point (2 atoms, 8×8×8 k-mesh): 4 s on 16 vCPUs (AMD EPYC).", "Our DFT code, HSE06 single point with band energies (2 atoms, 8×8×8 k-mesh, bands at 2 k-points): 9 s on 16 vCPUs (AMD EPYC).", "Our DFT code, r²SCAN single point with band energies (2 atoms, 8×8×8 k-mesh, bands at 4 k-points): 4 s on 4 vCPUs (AMD EPYC).", "Our DFT code, r²SCAN DFPT permittivity and Born charges with their ground state, stopped by an error (2 atoms, 6×6×6 k-mesh): 2 s on 16 vCPUs (AMD EPYC).", "Our DFT code, HSE06 DFPT permittivity and Born charges with their ground state (2 atoms, 6×6×6 k-mesh): 2.7 min on 16 vCPUs (Intel Xeon).", "Our DFT code, r²SCAN DFPT Γ-point phonons with their ground state (2 atoms, 6×6×6 k-mesh): 13 s on 4 vCPUs (AMD EPYC).", "pydefect, finite-size charge corrections, 9 runs: 2 s each on 4 vCPUs (AMD EPYC), summing to 18 s.", "Its runs, timed or not, include those on the perfect crystal, and any on an element, but not those behind its hull of competing phases."]}}